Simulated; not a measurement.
{"formula": "Sn3As2Se6", "space_group": "P-3", "property": "surface energy and work function", "of": {"face": "(1 0 -1 1)", "termination": "Se, with SnAs at 0.55 Å beneath it as cut"}, "method": {"name": "r²SCAN+rVV10 on a slab", "program": "dft", "known_error": "In our r²SCAN tests, work functions were 0.2 eV too low on average and up to 0.7 (37 faces of 16 crystals), and five elements' mean surface energies within 21% of measurement; compounds' are untested."}, "notes": ["The surface stress is rough: in our test on one face of a metal, it went from 0.8 to 1.9 N/m with the mesh and the thickness.", "The cut breaks 6.0 Sn–Se (2.96 to 3.06 Å) and 3.0 Sn–As (3.31 Å) bonds per nm², for the two new faces together.", "The slab is bare and stoichiometric. A learned potential (PET-OMat) chose its cut and starting positions, from which r²SCAN+rVV10 relaxed it, with its middle held. A reconstruction may have been missed, and no other thickness was tried.", "The values leave out spin–orbit coupling."], "caution": "Some of these results are doubtful; see the notes after them.", "values": {"surface_energy_J_per_m2": 0.24, "work_function_eV": null, "tensile_surface_stress_averaged_over_directions_N_per_m": -0.1, "outer_atoms_move_out_from_slab_middle_A": {"Se": -0.14}}, "structure": {"cell": {"a": 7.239, "c": 6.734}, "sites": [["Sn", "1a", 0, 0, 0], ["Sn", "2d", "1/3", "2/3", 0.4074], ["As", "2d", "1/3", "2/3", 0.9157], ["Se", "6g", 0.0805, 0.355, 0.7299]], "relaxed_in": "r²SCAN+rVV10", "starting_structure": "a calculated one from the Alexandria database", "slab": {"atoms": 33, "thickness_A": 13.8, "surface_cell": {"a": 7.24, "b": 9.89, "gamma": 111.5}}}, "ground_state": {"method": "r²SCAN+rVV10", "program": "dft", "energy_above_hull_meV_per_atom": 128, "magnetic_order": "none"}, "notes_on_the_results": {"notes": ["The crystal has next to no gap, but the slab has one of 0.62 eV, and its Fermi level is taken at the middle of that. So its levels are unreliable, and aren't given as values.", "The atoms of so soft a crystal can stay where the learned potential left them, with forces under the limit, so the outer atoms' moves are unsure.", "The remaining notes are on the crystal's structure and ground state.", "The ground state's bands, in r²SCAN+rVV10, touch or overlap only slightly, and that functional can close a real gap."]}, "run_times": {"this_property": ["The learned potential PET-OMat, first guess at the structure, which DFT may not use (11 atoms): 9 s on 4 vCPUs (AMD EPYC).", "The learned potential PET-OMat, screening and relaxations of candidate slabs, 3 runs (at most 112 atoms): from 38 s (1 face) to 3.9 min (14 faces) on 16 vCPUs, summing to 5.2 min.", "r²SCAN+rVV10 relaxation in a fixed cell, 4 runs (cell with vacuum): from 29 s (22 atoms, 25 k-points, 7 steps) to 7.2 min (44 atoms, 15 k-points, 21 steps) on 16 vCPUs (Intel Xeon), summing to 11 min.", "r²SCAN+rVV10 single point, 8 runs: from 14 s (11 atoms, 640 k-points) to 3.0 min (22 atoms, 400 k-points) on 16 vCPUs (Intel Xeon), summing to 10 min.", "r²SCAN+rVV10 single point with band energies, 3 runs (cell with vacuum): from 28 s (22 atoms, 64 k-points, bands at 8 k-points) to 2.0 min (44 atoms, 40 k-points, bands at 17 k-points) on 16 vCPUs (Intel Xeon), summing to 3.9 min.", "Together these used 8.1 vCPU-hours.", "These runs were for 4 cuts of its faces together."]}}